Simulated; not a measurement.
{"series": "Capture at the (-2/-3) level of Ga_Al in wurtzite AlN, alone and with a neighbouring defect", "what_changes": "the neighbour", "about": "These values are gathered from the members' own records, and the series may have further members that aren't given here. A pair of members is compared in the methods that have both. The methods disagree on it if two put it in opposite orders, each by more than any stated margin, and it's otherwise too close to tell if one is within that margin. Signs are counted likewise. A percentage is null where the mean size is within the margin. Agreement between methods doesn't show that they're right.", "quantities": [{"quantity": "the level above the valence band, in eV", "methods_and_checks": ["DFT, in supercells of 120 to 224 sites, with the screened hybrid HSE06, r²SCAN with 1/ε∞ of exact exchange (DD-r²SCAN), the middle-range hybrid HISS and plain r²SCAN. Each has its own band edges and its own curves, along the line between the two charges' minima. A small v is a vacancy. HSE06's levels passed their lab check, missing 55 measured ones, mostly in Si, Ge and GaN, by 0.13 eV on average (10% of the gap), while HISS's and r²SCAN's failed it. HSE06's differences within a host missed by 0.14 eV, nearly their own mean size, its only three in oxides were about 0.4 eV too shallow, and no gate oxide or silicon nitride was checked."], "members": [{"member": "Ga_Al–v_Al", "note": "Its own record has further notes.", "HSE06": 2.84, "DD-r²SCAN": 3.41, "HISS": 3.36, "r²SCAN": 2.38}, {"member": "Ga_Al–N_i", "note": "-2 is never the stable charge. Its own record has further notes.", "HSE06": 4.23, "DD-r²SCAN": 4.78, "HISS": 4.69, "r²SCAN": 3.76}], "agreement": {"margin": 0.03, "all methods": {"on_each_member's_sign": {"agree": 2, "disagree": 0}, "on_each_pair's_order": {"agree": 1, "disagree": 0}}, "DD-r²SCAN against HSE06": {"on_each_member's_sign": {"agree": 2, "disagree": 0}, "on_each_pair's_order": {"agree": 1, "disagree": 0}, "mean_difference": 0.56, "mean_absolute_difference_as_percent_of_the_mean_size": 15.8, "mean_absolute_difference_in_changes_between_members_as_percent_of_their_mean_size": 1.4}, "HISS against HSE06": {"on_each_member's_sign": {"agree": 2, "disagree": 0}, "on_each_pair's_order": {"agree": 1, "disagree": 0}, "mean_difference": 0.49, "mean_absolute_difference_as_percent_of_the_mean_size": 13.9, "mean_absolute_difference_in_changes_between_members_as_percent_of_their_mean_size": 4.3}, "r²SCAN against HSE06": {"on_each_member's_sign": {"agree": 2, "disagree": 0}, "on_each_pair's_order": {"agree": 1, "disagree": 0}, "mean_difference": -0.465, "mean_absolute_difference_as_percent_of_the_mean_size": 13.2, "mean_absolute_difference_in_changes_between_members_as_percent_of_their_mean_size": 0.7}}}, {"quantity": "the mean of the two charges' relaxation energies, in eV", "methods_and_checks": ["DFT, in supercells of 120 to 224 sites, with the screened hybrid HSE06, r²SCAN with 1/ε∞ of exact exchange (DD-r²SCAN), the middle-range hybrid HISS and plain r²SCAN. Each has its own band edges and its own curves, along the line between the two charges' minima. A small v is a vacancy. These missed their lab check: 20 in HSE06, mostly in GaN, were too large by 0.17 eV on average (53% of their mean), as an offset and not a factor, though changes within a host were good to 28%."], "members": [{"member": "Ga_Al–v_Al", "note": "Its own record has further notes.", "HSE06": 0.74, "DD-r²SCAN": 0.83, "HISS": 0.88, "r²SCAN": 0.58}, {"member": "Ga_Al–N_i", "note": "-2 is never the stable charge. Its own record has further notes.", "HSE06": 1.58, "HISS": 1.76, "r²SCAN": 1.51}]}, {"quantity": "the classical barrier to capturing an electron, in eV, where the level is in the gap and the curves give one under 2.5", "methods_and_checks": ["DFT, in supercells of 120 to 224 sites, with the screened hybrid HSE06, r²SCAN with 1/ε∞ of exact exchange (DD-r²SCAN), the middle-range hybrid HISS and plain r²SCAN. Each has its own band edges and its own curves, along the line between the two charges' minima. A small v is a vacancy. These missed their lab check: half of 16 in HSE06 were 0.12 to 2.3 eV where the measured activation energy is under 0.09, so a high one doesn't show that the real capture is slow."], "members": [{"member": "Ga_Al–v_Al", "note": "Its own record has further notes."}, {"member": "Ga_Al–N_i", "note": "-2 is never the stable charge. Its own record has further notes.", "HSE06": 0.02, "DD-r²SCAN": 0.0, "HISS": 0.0, "r²SCAN": 0.04}]}]}